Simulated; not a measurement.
{"title": "In(CH₃)₃(g) + H* → In(CH₃)₂* + CH₄(g), at a surface In atom on H-covered InN(0001)", "sort": "exchange with a surface group", "process": "epitaxy on InN from the vapour, or its doping, pretreatment or contamination", "equation": "In(CH₃)₃(g) + H* → In(CH₃)₂* + CH₄(g)", "surface": "H-covered InN(0001): the face that ends in In. Three top atoms in four bear H. The site is a surface In atom. In the equation, * marks a group on the surface.", "molecules": ["trimethylindium"], "series": [{"series": "exchange with a surface group, as the crystal changes (reaction: In(CH₃)₃(g) + H* → In(CH₃)₂* + CH₄(g); face: (0001); cover of the other sites: H)", "what_changes": "the crystal", "here": "InN, at a surface In atom, with one top atom in four uncovered"}, {"series": "exchange with a surface group, as the reaction changes (crystal: InN; face: (0001); cover of the other sites: H; at a surface In atom, with one top atom in four uncovered)", "what_changes": "the reaction", "here": "In(CH₃)₃(g) + H* → In(CH₃)₂* + CH₄(g)"}, {"series": "exchange with a surface group, as the face changes (reaction: In(CH₃)₃(g) + H* → In(CH₃)₂* + CH₄(g); crystal: InN; cover of the other sites: H)", "what_changes": "the face", "here": "(0001), at a surface In atom, with one top atom in four uncovered"}], "method": {"slab": "The slab has 8 atomic layers, and was built at the bulk's r²SCAN+rVV10 lattice constants. Its lowest two layers are held, as is the underside's ending of H on three dangling bonds in four and BF₃ on the fourth. The top's reconstruction and cover were chosen, and weren't tested against others. For this record DFT relaxed all but the 45 held atoms of the slab's 126 (In₄₈B₃N₄₈H₁₈F₉), in a periodic cell of 12.25 by 12.25 Å at 120° (1.30 nm²) that is 30 Å high.", "dft": "Plane-wave PAW DFT in our DFT code, with a cutoff of 570 eV (around which the plane waves fade out), a 2×2 mesh of k-points shifted from Γ by 0.5 and 0.5 of a step, Gaussian smearing of 0.02 eV and a dipole correction. Each gas is one molecule in a box, at the same cutoff. Structures were converged on r²SCAN+rVV10's own forces, to 0.03 eV/Å unless a doubt says otherwise, by our optimiser, in which a learned potential only chooses the next point. Each energy is then a single point with a search for lower electronic states, magnetic ones included. The values in HSE06-D3(BJ), rev-vdW-DF2 and RPBE are such single points on r²SCAN+rVV10's structures, and not those methods' own minima or saddles. RPBE has no dispersion term, so can put a state that dispersion binds, as it does a large adsorbed molecule, far too high. The values on a finer k-mesh are single points on the same structures.", "search": "Paths were searched with the potential PET-MAD (PET-MAD-S 1.6, learned from r²SCAN without spin), with D3(BJ) added. From 1 choice of reacting atoms it relaxed 112 poses with the bonds half made, tried to climb from 16 of them to saddles, and drove the bonds from 10 other starts, and found 10 paths, repeats included. 2 of the lowest paths were then tried in DFT. The record gives one that runs downhill from the gas if there is one, and otherwise the lowest, preferring those without side reactions. Each saddle has a negative curvature in DFT, and was followed down on both sides. A lower path, or another reaction altogether, may exist. Any barrier between the gas and the path's start wasn't searched for in DFT.", "zero_point_terms": "They are harmonic, from the vibrations of 18 atoms at and around the reacting bonds, with all the others held. Each is for r²SCAN+rVV10's own states, and needn't suit a method whose value is between others.", "warnings": "The optimiser's points go through the program's interface for dynamics, which can warn of a trajectory's energy whenever the search jumps to an unrelated structure. A real change of electronic state at a given structure shows against its single point, and is then listed as a doubt."}, "known_errors": ["This sort of step hasn't been checked against measurements. Where 17 of our saddles' energies from the gas were set against experiments, mostly for small molecules on silicon and metals, r²SCAN+rVV10 was off by 0.38 eV on average (70% of their mean size), and too low in 16. On the same structures the error was 0.30 eV (55%) in rev-vdW-DF2, 0.28 eV (51%) in RPBE.", "In 94 random steps of this kind, a second search with two to four times the tries found a path more than 0.1 eV lower, or one with no barrier, in 6, where barriers averaged 1.0 eV. Six slower ones hadn't ended, and neither search can find a mechanism that wasn't among its routes.", "On our structures, mostly of non-metals, VASP's single points repeated 133 of r²SCAN+rVV10's barriers to 0.008 eV on average (1% of their mean size), and 159 reaction energies to 0.012 eV (1%). A finer k-mesh moved such values by under 0.01 eV on average (under 1%), and by 0.17 eV at most.", "Energies are electronic ones, extrapolated to no smearing, with no zero-point, thermal or entropy terms and no spin–orbit coupling. They hold for this slab and coverage, and the slab's size wasn't varied for this case."], "doubts": ["Some of these results are doubtful; see the notes after them."], "reacting_bonds": {"site_and_mechanism": "the molecule's C atom bonds to the surface group's H atom, and the rest of the molecule stays on the surface", "bonds_to_form": ["C128–H125"], "bonds_to_break": ["In127–C128", "In6–H125"], "pairs_that_the_search_drew_together": ["In127–In6"]}, "outcome": "One saddle was found on the path.", "values": [{"quantity": "barrier, with further reactions"}, {"quantity": "saddle's energy from the gas", "definition": "The energy of the saddle less that of the reactants apart. It's negative where the saddle lies below the gas's level.", "eV": {"r²SCAN+rVV10": -0.05, "HSE06-D3(BJ)": -0.02, "rev-vdW-DF2": 0.07, "RPBE": 1.02, "r²SCAN+rVV10 on a finer k-mesh": -0.07}, "agreement": "The slab's 3 methods with dispersion disagree on the sign, and span 0.12 eV. RPBE, without dispersion, has the opposite sign to r²SCAN+rVV10.", "zero_point_term_to_add_eV": {"r²SCAN+rVV10": 0.0}}, {"quantity": "reverse barrier", "definition": "The energy of the saddle less that of the path's end.", "eV": {"HSE06-D3(BJ)": 1.9, "rev-vdW-DF2": 1.85, "RPBE": 1.77, "r²SCAN+rVV10 on a finer k-mesh": 1.81}, "zero_point_term_to_add_eV": {"r²SCAN+rVV10": -0.18}}, {"quantity": "reaction energy, with further reactions"}, {"quantity": "reaction energy before anything leaves"}, {"quantity": "desorption energy of what leaves, with further reactions"}], "rate_constants": {"about": "log₁₀ of rates in s⁻¹ over one saddle at one site, by harmonic transition-state theory. Each takes its method's energies, and r²SCAN+rVV10's quantum vibrations of the atoms that the zero-point terms cover, with those under 50 cm⁻¹ raised to that. The spread is that of the methods with dispersion. It isn't the whole error, since tunnelling, other paths, anharmonic motion and the other atoms' entropy are left out. None is given where a barrier is too low for the theory, or from a molecule that the method binds by under 3kT. They haven't been checked against measurements, and aren't rates of growth or etching.", "tables": [{"of": "From the gas over the saddle. It's for a free site and an ideal gas at 1 Torr, and holds while adsorbed molecules mostly desorb again. None is given where they would mostly fill the site.", "rates": [{"celsius": 400, "log10_per_second": {"r²SCAN+rVV10": -0.4, "HSE06-D3(BJ)": -0.6, "rev-vdW-DF2": -1.3, "RPBE": -8.4}, "spread_in_decades": 0.9}, {"celsius": 550, "log10_per_second": {"r²SCAN+rVV10": -0.3, "HSE06-D3(BJ)": -0.5, "rev-vdW-DF2": -1.1, "RPBE": -6.9}, "spread_in_decades": 0.8}, {"celsius": 700, "log10_per_second": {"r²SCAN+rVV10": -0.2, "HSE06-D3(BJ)": -0.4, "rev-vdW-DF2": -0.9, "RPBE": -5.8}, "spread_in_decades": 0.7}]}]}, "notes": ["HSE06-D3(BJ)'s values are less sure, since the program warned of the path's end (gap may close).", "In HSE06-D3(BJ) the total moment of the surface after the step doesn't fit the number of electrons, since levels are partly filled over the k-points. A state with a gap may lie lower in that method.", "r²SCAN+rVV10 on a finer k-mesh's values are less sure, since the program warned of the surface after the step (changed spin)."], "states": {"about": "All of these are r²SCAN+rVV10's, unless a key names another method. An atom's number is its place in the cell, and a bonded neighbour is any atom within about 1.3 times the sum of the covalent radii, which at a saddle can be a mere contact. Energies count from the surface before the step, with any arriving gas far away. An imaginary wavenumber is from DFT's curvature along a direction that the optimiser's model gave, so its size is a lower limit. Stiff vibrations are the harmonic ones above 1300 cm⁻¹, of the atoms around the reacting bonds alone. Atoms' moments are Hirshfeld's. A slab's gap and edges are those of the whole thin slab at its k-points, surface states and underside included, so they aren't the material's own. Those points omit Γ, so they can overstate even the slab's gap, and serve only to compare states. Where a molecule has no bound empty level, its LUMO is a state of its box. The dipole is the whole cell's, and is positive where its positive end is on top.", "in_order": [{"state": "the surface before the step", "is": "a minimum", "lengths_Å": {"In6–H125": 1.73}, "stiff_vibrations_per_cm": [1778], "bonded_neighbours_Å": {"In6": "H125 1.73, N17 2.18, N16 2.20, N20 2.20", "H125": "In6 1.73"}, "bader_charges_e": {"In6": 1.39, "H125": -0.34}, "gap_eV": {"r²SCAN+rVV10": 1.37, "HSE06-D3(BJ)": 1.99}, "band_edges_from_the_vacuum_eV": {"r²SCAN+rVV10": {"highest_filled": -6.63, "lowest_empty": -5.27}, "HSE06-D3(BJ)": {"highest_filled": -7.07, "lowest_empty": -5.08}}, "dipole_e_Å": 0.76}, {"state": "the arriving gas", "is": "a molecule of InC₃H₉", "lengths_Å": {"In127–C128": 2.17}, "bonded_neighbours_Å": {"In127": "C128 2.17, C132 2.17, C136 2.17", "C128": "H130 1.09, H131 1.09, H129 1.09, In127 2.17"}, "bader_charges_e": {"In127": 1.23, "C128": -0.38}, "homo_lumo_gap_eV": {"r²SCAN+rVV10": 4.76, "HSE06-D3(BJ)": 5.4}}, {"state": "the path's start", "is": "a minimum", "energy_eV": -1.59, "lengths_Å": {"C128–H125": 2.91, "In127–C128": 2.14, "In6–H125": 1.74, "In127–In6": 4.75}, "bonded_neighbours_Å": {"In6": "H125 1.74, N17 2.18, N20 2.18, N16 2.20", "H125": "In6 1.74", "In127": "H121 1.93, C136 2.14, C128 2.14", "C128": "H131 1.09, H130 1.09, H129 1.09, In127 2.14"}, "bader_charges_e": {"In6": 1.4, "H125": -0.37, "In127": 1.24, "C128": -0.37, "sum over the atoms from the gas": 0.2}, "gap_eV": {"r²SCAN+rVV10": 1.38, "HSE06-D3(BJ)": 2.0}, "dipole_e_Å": 1.52, "other_bonds_since_the_reactants": "In10–C132 and H121–In127 formed, and In127–C132 parted"}, {"state": "the saddle", "is": "a saddle", "energy_eV": -0.05, "lengths_Å": {"C128–H125": 1.52, "In127–C128": 2.38, "In6–H125": 2.01, "In127–In6": 4.01}, "angles_deg": {"In127–C128–H125": 72, "In6–H125–C128": 158}, "imaginary_wavenumber_per_cm": 1135, "bonded_neighbours_Å": {"In6": "H125 2.01, N17 2.21, N16 2.24, N20 2.24", "H125": "In6 2.01", "In127": "H121 1.94, C136 2.15, C132 2.18, C128 2.38", "C128": "H131 1.09, H130 1.09, H129 1.11, In127 2.38"}, "bader_charges_e": {"In6": 1.08, "H125": -0.04, "In127": 1.29, "C128": -0.36}, "gap_eV": {"r²SCAN+rVV10": 0.39, "HSE06-D3(BJ)": 0.61}, "dipole_e_Å": 1.41, "other_bonds_since_the_reactants": "H121–In127 formed"}, {"state": "the path's end", "is": "a minimum", "energy_eV": -1.92, "lengths_Å": {"C128–H125": 1.09, "In127–C128": 4.44, "In6–H125": 2.87, "In127–In6": 5.44}, "bonded_neighbours_Å": {"In6": "N17 2.10, N16 2.11, N20 2.12", "H125": "C128 1.09", "In127": "H123 1.92, H121 1.94, C136 2.15, C132 2.18", "C128": "H131 1.09, H129 1.09, H130 1.09, H125 1.09"}, "bader_charges_e": {"In6": 1.45, "H125": -0.02, "In127": 1.22, "C128": -0.04}, "gap_eV": {"r²SCAN+rVV10": 0.41, "HSE06-D3(BJ)": 0.48}, "dipole_e_Å": 1.86, "other_bonds_since_the_reactants": "H121–In127 and H123–In127 formed"}, {"state": "the surface after the step", "is": "a minimum", "lengths_Å": {"In127–In6": 5.16}, "bonded_neighbours_Å": {"In6": "N17 2.19, N16 2.20, N20 2.22", "In127": "H123 1.93, H121 1.94, C136 2.14, C132 2.17"}, "bader_charges_e": {"In6": 1.04, "In127": 1.23}, "moments_muB": {"cell": -1.0, "In6": -0.47}, "gap_eV": {"r²SCAN+rVV10": 0.0, "HSE06-D3(BJ)": 0.0}, "dipole_e_Å": 1.63, "other_bonds_since_the_reactants": "H121–In127 and H123–In127 formed"}, {"state": "the leaving gas", "is": "a molecule of CH₄", "lengths_Å": {"C128–H125": 1.09}, "bonded_neighbours_Å": {"H125": "C128 1.09", "C128": "H130 1.09, H125 1.09, H129 1.09, H131 1.09"}, "bader_charges_e": {"H125": 0.0, "C128": 0.02}, "homo_lumo_gap_eV": {"r²SCAN+rVV10": 9.73, "HSE06-D3(BJ)": 10.18}}]}, "structures": {"about": "Positions in Å of the reacting groups and the atoms that hold them, with the vacuum along +z. The slab is periodic in its plane, so two bonded atoms may be printed a cell apart. The minima and saddles are r²SCAN+rVV10's.", "the path's start": "In6 4.06 3.54 17.35; In10 4.08 7.09 17.34; N16 5.13 1.79 16.55; N17 2.03 3.54 16.57; N20 5.08 5.30 16.55; H121 7.11 5.26 19.08; H123 7.21 8.88 19.09; H125 4.12 3.51 19.09; In127 6.51 5.54 20.89; C128 5.53 3.79 21.62; H129 5.81 3.63 22.66; H130 4.45 3.92 21.56; H131 5.82 2.93 21.02; C132 4.44 6.87 19.51; H133 3.72 7.34 20.18; H134 5.42 7.36 19.64; H135 4.43 5.79 19.63; C136 7.68 7.15 21.66; H137 8.65 6.76 21.97; H138 7.83 7.91 20.90; H139 7.18 7.59 22.53", "the saddle": "In6 4.08 3.54 17.51; In10 4.06 7.09 16.96; N16 5.13 1.80 16.58; N17 2.06 3.53 16.61; N20 5.09 5.29 16.54; H121 7.02 5.17 19.06; H123 7.13 8.75 19.13; H125 4.63 3.75 19.43; In127 5.82 5.50 20.54; C128 4.81 3.37 20.89; H129 5.18 3.59 21.91; H130 3.73 3.27 20.98; H131 5.27 2.43 20.60; C132 4.29 6.84 19.78; H133 3.73 7.35 20.57; H134 4.78 7.64 19.21; H135 3.55 6.26 19.21; C136 7.22 5.76 22.16; H137 7.84 4.87 22.26; H138 7.86 6.62 21.94; H139 6.69 5.94 23.09", "the path's end": "In6 4.05 3.51 16.95; In10 4.04 7.10 16.96; N16 5.15 1.75 16.59; N17 1.99 3.54 16.58; N20 5.12 5.31 16.59; H121 7.12 5.65 19.08; H123 7.13 8.52 19.06; H125 5.00 3.86 19.63; In127 6.51 7.10 20.21; C128 4.11 3.38 20.05; H129 4.13 3.50 21.13; H130 3.19 3.82 19.67; H131 4.14 2.31 19.82; C132 4.35 7.10 19.95; H133 3.87 7.06 20.93; H134 4.01 8.04 19.49; H135 3.99 6.23 19.40; C136 7.77 7.08 21.95; H137 7.88 6.05 22.30; H138 8.75 7.47 21.69; H139 7.33 7.68 22.74"}, "notes_on_the_results": {"doubts": ["In at least one state a carrier lies partly on the slab's held underside, so the energies may differ from a thick crystal's.", "By the path's start, In10–C132 and H121–In127 formed, and In127–C132 parted too. The equation doesn't show that, and the energies include it.", "By the surface after the step, H123–In127 formed too. The equation doesn't show that, and the energies include it.", "In the surface after the step the total moment doesn't fit the number of electrons, since levels are partly filled. That is no true spin state of one reacting site."]}, "run_times": ["relaxations with the learned potential PET-MAD and D3(BJ) (126 atoms): 32 s on 8 vCPUs (Intel Xeon).", "search for the step's paths with the learned potential PET-MAD and D3(BJ) (139 atoms): 2,755 s on 16 vCPUs (AMD EPYC).", "r²SCAN+rVV10 relaxation in our DFT code, with the learned potential PET-MAD choosing the steps, 4 runs (126 to 139 atoms): 122 to 1,029 s each on 16 vCPUs (AMD EPYC, Intel Xeon).", "r²SCAN+rVV10 single point in our DFT code, with a search for lower electronic states, 7 runs (126 to 139 atoms): 225 to 4,542 s each on 16 vCPUs (AMD EPYC, Intel Xeon, Intel Xeon 6975P-C).", "r²SCAN+rVV10 relaxation of a molecule in our DFT code, with the learned potential PET-MAD choosing the steps, 2 runs (5 to 13 atoms): 29 to 63 s each on 8 vCPUs (AMD EPYC, Intel Xeon).", "r²SCAN+rVV10 single point of a molecule in our DFT code, with a search for lower electronic states, 4 runs (5 to 13 atoms): 27 to 67 s each on 8 vCPUs (AMD EPYC, Intel Xeon).", "r²SCAN+rVV10 search for saddles and their ends in our DFT code, with the learned potential PET-MAD choosing the steps (139 atoms): 1,407 s on 16 vCPUs (AMD EPYC).", "rev-vdW-DF2 single point of a molecule in our DFT code, with a search for lower electronic states, 2 runs (5 to 13 atoms): 18 to 19 s each on 8 vCPUs (AMD EPYC).", "RPBE single point of a molecule in our DFT code, with a search for lower electronic states, 2 runs (5 to 13 atoms): 10 to 12 s each on 8 vCPUs (AMD EPYC).", "HSE06-D3(BJ) single point of a molecule in our DFT code, with a search for lower electronic states, 2 runs (5 to 13 atoms): 21 to 27 s each on 8 vCPUs (AMD EPYC).", "rev-vdW-DF2 single point in our DFT code, with a search for lower electronic states (126 atoms): 189 s on 16 vCPUs (AMD EPYC).", "RPBE single point in our DFT code, with a search for lower electronic states (126 atoms): 146 s on 16 vCPUs (AMD EPYC).", "HSE06-D3(BJ) single point in our DFT code, with a search for lower electronic states (126 atoms): 2,280 s on 16 vCPUs (Intel Xeon).", "r²SCAN+rVV10 single point in our DFT code, with a search for lower electronic states (126 atoms): 288 s on 32 vCPUs (AMD EPYC).", "rev-vdW-DF2 single points on 4 structures in our DFT code, with a search for lower electronic states (139 atoms): 1,824 s on 16 vCPUs (Intel Xeon).", "RPBE single points on 4 structures in our DFT code, with a search for lower electronic states (139 atoms): 1,920 s on 16 vCPUs (AMD EPYC 9755).", "HSE06-D3(BJ) single points on 4 structures in our DFT code, with a search for lower electronic states (139 atoms): 157 s on one H100.", "r²SCAN+rVV10 single points on 4 structures in our DFT code, with a search for lower electronic states (139 atoms): 4,035 s on 60 vCPUs (Intel Xeon).", "r²SCAN+rVV10 force constants by finite differences in our DFT code, 5 runs (126 to 139 atoms): 2,725 to 11,388 s each on 16 vCPUs (AMD EPYC, Intel Xeon).", "r²SCAN+rVV10 force constants by finite differences in our DFT code, 2 runs (5 to 13 atoms): 118 to 249 s each on 8 vCPUs (AMD EPYC, Intel Xeon)."]}